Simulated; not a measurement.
{"formula": "La3Hg2", "space_group": "I4/mmm", "property": "optical response and colour of a metal", "method": {"name": "r²SCAN", "program": "dft", "known_error": "In our tests on 21 metals, its reflectance near 633 nm missed the measured one by 4 percentage points in the median, but by 19 to 28 in copper, TiN and AuAl₂, and in an earlier test by 38 in VN."}, "notes": ["The spectrum is that of independent particles, without local fields or spin–orbit coupling. The free electrons' damping isn't calculated, but taken as 0.1 eV. The transitions between bands are smeared by 0.1 eV, and their lifetimes, which would smooth peaks and dips, are left out.", "A reflectance is a flat surface's at normal incidence, and the colour is that of its mirror reflection in daylight. They and ε are means over polarisations. The film is free-standing and has that mean ε, and the sunlight is AM1.5G. The sphere is far smaller than the wavelength, and a value for a range is a mean over photon energy.", "These are the figures of the magnetic order that is given, and can change much with that order. The plasma energy and colour can be far off if the moments are false. r²SCAN misplaces the f levels of La, so the transitions from or to them are unreliable.", "The lowest plasmon is taken as the first energy at which ε₁ rises through zero with an ε₂ under 2, or under 5 if that zero is sharp. The strongest peak of energy loss can lie far higher. Over 8 eV ε₁ often grazes zero, so the plasmon can be many eV wide, and another zero could have counted. Its energy hasn't been tested against measurement.", "The remaining notes are on the crystal's structure and ground state.", "r²SCAN can give a metal moments that are too large, or that the real one lacks, and can choose the wrong order."], "caution": "The crystal's structure or ground state is in some doubt; see the notes after the results.", "values": {"unscreened_plasma_energy_of_free_electrons_eV": 3.48, "least_unscreened_plasma_energy_over_polarisations_eV": 2.31, "polarisation_of_plasmon_and_onset": "across c", "lowest_plasmon_eV": 8.66, "interband_onset_eV": null, "reflectance_percent": {"450 nm": 61, "550 nm": 66, "633 nm": 65, "650 nm": 64}, "permittivity_at_633_nm": {"ε1": -9.3, "ε2": 24}, "interband_ε2": {"0.5 eV": 60, "0.75 eV": 53, "1 eV": 39, "1.25 eV": 29, "1.5 eV": 26, "2 eV": 23, "3 eV": 7.5, "5 eV": 4.1}, "plasmonic_quality_−ε1/ε2_at_633_nm": 0.39, "colour_CIELAB": {"L*": 85, "a*": -2, "b*": 4, "C*": 5}, "sunlight_absorbed_by_an_opaque_piece_percent": 36, "daylight_through_a_10_nm_film_percent": 24, "width_of_hyperbolic_range_eV": 0.0, "absorption_of_a_small_sphere_in_water_um2_per_um3": {"400 to 700 nm": 21, "700 to 1350 nm": 4.9}, "mean_interband_ε2_from_800_to_2500_nm": 40}, "structure": {"cell": {"a": 3.918, "c": 20.48}, "sites": [["La", "2a", 0, 0, 0], ["La", "4e", 0, 0, 0.1866], ["Hg", "4e", 0, 0, 0.402]], "relaxed_in": "r²SCAN", "starting_structure": "a calculated one from the Alexandria database"}, "ground_state": {"method": "r²SCAN", "program": "dft", "energy_above_hull_meV_per_atom": 18, "magnetic_order": "ferromagnetic", "kind_of_order_is_decided_in_this_method": false}, "notes_on_the_results": {"notes": ["The free electrons' plasma energy is 3.48 eV (3.9 across c and 2.3 along c). The plasmon is given for light polarised across c, where the crystal conducts best. With the transitions between bands, the lowest plasmon lies at 8.66 eV, where that polarisation's ε₁ rises through zero and ε₂, with the free electrons' part, is 1.9.", "For light polarised across c, the ε₂ of the transitions between bands is already over 1 at 0.3 eV, the lowest energy that is looked at, so no onset is given. A clear window, in which it stays under 1 just above the plasmon, is looked for only where the plasmon lies under 5 eV.", "The absorption of a small sphere of it in water has no strong, clear peak between 0.5 and 5 eV, but rises to 106 μm² per μm³ by 5 eV. The sphere's plasmon needs ε₁ near −3.5 and a small ε₂.", "From 0.3 eV, the lowest energy that is looked at, to 0.80 eV, ε₁ is negative for one polarisation and positive for another. But to count as hyperbolic it has to be larger in size than ε₂ in both, and no such range is 0.05 eV wide. Within that stretch it comes nearest at 0.41 eV, where ε is −61 + 79i across c and 27 + 87i along c.", "The remaining notes are on the crystal's structure and ground state.", "The magnetic order is undecided, since the lowest states are too close to rank with confidence."]}, "run_times": {"this_property": ["r²SCAN single point with independent-particle optics (5 atoms, 675 k-points, 118 bands, k·p interpolation between the k-points, spin-polarised): 76 s on 4 vCPUs (AMD EPYC)."]}}